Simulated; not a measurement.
{"series": "Selective deposition: a molecule's loss from a layer of each inhibitor on methylated amorphous SiO₂ (a model of SiOCH), with 2.8 Si–CH₃ and 1.4 OH per nm², by NH₃ [ammonia]", "what_changes": "the inhibitor", "about": "These values are gathered from the members' own records, and the series may have further members that aren't given here. A pair of members is compared in the methods that have both. The methods disagree on it if two put it in opposite orders, each by more than any stated margin, and it's otherwise too close to tell if one is within that margin. Signs are counted likewise. A percentage is null where the mean size is within the margin. Agreement between methods doesn't show that they're right.", "quantities": [{"quantity": "the energy of the fastest reaction's top, from the reactants, in eV", "methods_and_checks": ["Each member is the first loss from one small, full layer, of a molecule from its better-held half (or of the nearest pairs, for a disulfide). A molecule's going back as it came is left out of the losses by heat. Which sorts were searched depends on what lies near those molecules, such as a proton of the face's, so a difference between members may be their packings' doing. A lower path, or another reaction altogether, may exist. Plane-wave PAW DFT on slabs in the DFT code. Learned potentials proposed the structures, r²SCAN+rVV10 converged them, and any other method is a single point on those. Energies have no zero-point terms. The fastest of the searched reactions is taken for each member, by transition-state theory at 250 °C and 10 Pa, so its sort can change along the series. No rate can exceed the gas's collisions with a site. A star marks what is bound to the surface, and an amorphous face is one small patch, whose sites may not be typical. A product can fall back until its by-product leaves, or until a further step uses it up, which is assumed to take a second. An H atom that splits off an arriving molecule on a metal is assumed not to return. This method's transition states missed our check against measurements: r²SCAN+rVV10 put 18 of 19, mostly of small molecules on silicon and metals, lower against the gas than experiments do, and was off by 0.38 eV on average (76% of their mean size, or 3.7 decades in a rate at 250 °C), and rev-vdW-DF2 by 0.30 eV (59%). A second check judged r²SCAN+rVV10's mean errors by pass marks that we fixed beforehand. Its measurements are mostly of small molecules, and its desorptions mostly of weakly bound ones, near 200 K. The 55 free-energy barriers to desorption from metals were 22% off, mostly too high, which passes, but is no better than guessing one value for all (rev-vdW-DF2 was 30% off, mostly too low, and misses). Without Au and Ag r²SCAN+rVV10's error is 32%, which would miss. The 31 on bare oxides and graphite were 18% off, which passes (rev-vdW-DF2 was 29% off, and misses). The 20 prefactors of desorption were 1.5 decades off, mostly too high, which only just passes, but is no better than guessing one value for all. The 16 free-energy barriers to a first reaction on metals were 26% off, mostly too low, which misses (rev-vdW-DF2 was 26% off, mostly too low, and misses). The 14 free-energy barriers to a layer's decomposition on metals were 51% off, mostly too high, which misses, and is no better than guessing one value for all (rev-vdW-DF2 was 50% off, and misses). The worst was four times too high, in a perfect layer that left its fragments no free site, and 3 more layers gave no value. The 10 chances that a precursor reacts at a collision were 4.2 decades off, too high in 8, which misses, and is no better than guessing one value for all (rev-vdW-DF2 was 4.0 decades off, too high in 8, and misses). About half of those references are our estimates from the dose that saturates a face, whereas the calculation is for its best site. The 12 chances that H₂ or CH₄ reacts at a collision with a metal were 1.6 decades off, too high in 12, which passes (rev-vdW-DF2 was 1.0 decades off, too high in 10, and passes). The 43 full layers' densities were 27% off, which misses. On metals the outcome was right for 42 of 43 molecules that react on heating, and 18 of 27 that leave whole, which misses. Another 5 of its slowest cases hadn't ended. No rate was checked for a precursor of Mo, Ru or Hf, on a native oxide, or for any precursor on a layer. These are calculated steps on ideal slabs, and no forecast of whether or where a film grows, even where the methods agree. A rule that we built on such steps called 22 of 50 published cases of selective deposition rightly (44%), where always saying “no selectivity” gets 25."], "members": [{"member": "AcOH [acetic acid]", "note": "C₂H₃O₂* + NH₃ → AcOH + NH₂*. ", "r²SCAN+rVV10": 0.29, "rev-vdW-DF2": 0.27, "optB88-vdW": 0.26, "HSE06-D3(BJ)": 0.33, "ωB97M-V": 0.44}, {"member": "SiMe₂(NMe₂)₂ [bis(dimethylamino)dimethylsilane]", "note": "C₄H₁₂NSi* + NH₃ → C₄H₁₄N₂Si + H*.", "r²SCAN+rVV10": 1.1, "rev-vdW-DF2": 1.04, "optB88-vdW": 1.04, "HSE06-D3(BJ)": 1.16, "ωB97M-V": 1.14}, {"member": "SiMe₃(NMe₂) [(dimethylamino)trimethylsilane]", "note": "C₃H₉Si* + NH₃ → C₃H₁₁NSi + H*.", "r²SCAN+rVV10": 1.03, "rev-vdW-DF2": 0.97, "optB88-vdW": 0.95, "HSE06-D3(BJ)": 1.1, "ωB97M-V": 1.06}], "agreement": {"margin": 0.03, "all methods": {"on_each_member's_sign": {"agree": 3, "disagree": 0}, "on_each_pair's_order": {"agree": 3, "disagree": 0}}, "rev-vdW-DF2 against r²SCAN+rVV10": {"on_each_member's_sign": {"agree": 3, "disagree": 0}, "on_each_pair's_order": {"agree": 3, "disagree": 0}, "mean_difference": -0.0467, "mean_absolute_difference_as_percent_of_the_mean_size": 5.8, "mean_absolute_difference_in_changes_between_members_as_percent_of_their_mean_size": 4.9}, "optB88-vdW against r²SCAN+rVV10": {"on_each_member's_sign": {"agree": 3, "disagree": 0}, "on_each_pair's_order": {"agree": 3, "disagree": 0}, "mean_difference": -0.0567, "mean_absolute_difference_as_percent_of_the_mean_size": 7.0, "mean_absolute_difference_in_changes_between_members_as_percent_of_their_mean_size": 6.2}, "HSE06-D3(BJ) against r²SCAN+rVV10": {"on_each_member's_sign": {"agree": 3, "disagree": 0}, "on_each_pair's_order": {"agree": 3, "disagree": 0}, "mean_difference": 0.0567, "mean_absolute_difference_as_percent_of_the_mean_size": 7.0, "mean_absolute_difference_in_changes_between_members_as_percent_of_their_mean_size": 3.7}, "ωB97M-V against r²SCAN+rVV10": {"on_each_member's_sign": {"agree": 3, "disagree": 0}, "on_each_pair's_order": {"agree": 3, "disagree": 0}, "mean_difference": 0.0733, "mean_absolute_difference_as_percent_of_the_mean_size": 9.1, "mean_absolute_difference_in_changes_between_members_as_percent_of_their_mean_size": 14.8}}}, {"quantity": "the fastest reaction's barrier from the bound molecule, in eV", "methods_and_checks": ["Each member is the first loss from one small, full layer, of a molecule from its better-held half (or of the nearest pairs, for a disulfide). A molecule's going back as it came is left out of the losses by heat. Which sorts were searched depends on what lies near those molecules, such as a proton of the face's, so a difference between members may be their packings' doing. A lower path, or another reaction altogether, may exist. Plane-wave PAW DFT on slabs in the DFT code. Learned potentials proposed the structures, r²SCAN+rVV10 converged them, and any other method is a single point on those. Energies have no zero-point terms. The fastest of the searched reactions is taken for each member, by transition-state theory at 250 °C and 10 Pa, so its sort can change along the series. No rate can exceed the gas's collisions with a site. A star marks what is bound to the surface, and an amorphous face is one small patch, whose sites may not be typical. A product can fall back until its by-product leaves, or until a further step uses it up, which is assumed to take a second. An H atom that splits off an arriving molecule on a metal is assumed not to return. This method's transition states missed our check against measurements: r²SCAN+rVV10 put 18 of 19, mostly of small molecules on silicon and metals, lower against the gas than experiments do, and was off by 0.38 eV on average (76% of their mean size, or 3.7 decades in a rate at 250 °C), and rev-vdW-DF2 by 0.30 eV (59%). A second check judged r²SCAN+rVV10's mean errors by pass marks that we fixed beforehand. Its measurements are mostly of small molecules, and its desorptions mostly of weakly bound ones, near 200 K. The 55 free-energy barriers to desorption from metals were 22% off, mostly too high, which passes, but is no better than guessing one value for all (rev-vdW-DF2 was 30% off, mostly too low, and misses). Without Au and Ag r²SCAN+rVV10's error is 32%, which would miss. The 31 on bare oxides and graphite were 18% off, which passes (rev-vdW-DF2 was 29% off, and misses). The 20 prefactors of desorption were 1.5 decades off, mostly too high, which only just passes, but is no better than guessing one value for all. The 16 free-energy barriers to a first reaction on metals were 26% off, mostly too low, which misses (rev-vdW-DF2 was 26% off, mostly too low, and misses). The 14 free-energy barriers to a layer's decomposition on metals were 51% off, mostly too high, which misses, and is no better than guessing one value for all (rev-vdW-DF2 was 50% off, and misses). The worst was four times too high, in a perfect layer that left its fragments no free site, and 3 more layers gave no value. The 10 chances that a precursor reacts at a collision were 4.2 decades off, too high in 8, which misses, and is no better than guessing one value for all (rev-vdW-DF2 was 4.0 decades off, too high in 8, and misses). About half of those references are our estimates from the dose that saturates a face, whereas the calculation is for its best site. The 12 chances that H₂ or CH₄ reacts at a collision with a metal were 1.6 decades off, too high in 12, which passes (rev-vdW-DF2 was 1.0 decades off, too high in 10, and passes). The 43 full layers' densities were 27% off, which misses. On metals the outcome was right for 42 of 43 molecules that react on heating, and 18 of 27 that leave whole, which misses. Another 5 of its slowest cases hadn't ended. No rate was checked for a precursor of Mo, Ru or Hf, on a native oxide, or for any precursor on a layer. These are calculated steps on ideal slabs, and no forecast of whether or where a film grows, even where the methods agree. A rule that we built on such steps called 22 of 50 published cases of selective deposition rightly (44%), where always saying “no selectivity” gets 25."], "members": [{"member": "AcOH [acetic acid]", "note": "C₂H₃O₂* + NH₃ → AcOH + NH₂*. ", "r²SCAN+rVV10": 0.66, "rev-vdW-DF2": 0.62, "optB88-vdW": 0.65, "HSE06-D3(BJ)": 0.68, "ωB97M-V": 0.75}, {"member": "SiMe₂(NMe₂)₂ [bis(dimethylamino)dimethylsilane]", "note": "C₄H₁₂NSi* + NH₃ → C₄H₁₄N₂Si + H*.", "r²SCAN+rVV10": 1.47, "rev-vdW-DF2": 1.38, "optB88-vdW": 1.46, "HSE06-D3(BJ)": 1.52, "ωB97M-V": 1.51}, {"member": "SiMe₃(NMe₂) [(dimethylamino)trimethylsilane]", "note": "C₃H₉Si* + NH₃ → C₃H₁₁NSi + H*.", "r²SCAN+rVV10": 1.39, "rev-vdW-DF2": 1.33, "optB88-vdW": 1.39, "HSE06-D3(BJ)": 1.47, "ωB97M-V": 1.42}], "agreement": {"margin": 0.03, "all methods": {"on_each_member's_sign": {"agree": 3, "disagree": 0}, "on_each_pair's_order": {"agree": 3, "disagree": 0}}, "rev-vdW-DF2 against r²SCAN+rVV10": {"on_each_member's_sign": {"agree": 3, "disagree": 0}, "on_each_pair's_order": {"agree": 3, "disagree": 0}, "mean_difference": -0.0633, "mean_absolute_difference_as_percent_of_the_mean_size": 5.4, "mean_absolute_difference_in_changes_between_members_as_percent_of_their_mean_size": 6.2}, "optB88-vdW against r²SCAN+rVV10": {"on_each_member's_sign": {"agree": 3, "disagree": 0}, "on_each_pair's_order": {"agree": 3, "disagree": 0}, "mean_difference": -0.00667, "mean_absolute_difference_as_percent_of_the_mean_size": 0.6, "mean_absolute_difference_in_changes_between_members_as_percent_of_their_mean_size": 1.2}, "HSE06-D3(BJ) against r²SCAN+rVV10": {"on_each_member's_sign": {"agree": 3, "disagree": 0}, "on_each_pair's_order": {"agree": 3, "disagree": 0}, "mean_difference": 0.05, "mean_absolute_difference_as_percent_of_the_mean_size": 4.3, "mean_absolute_difference_in_changes_between_members_as_percent_of_their_mean_size": 7.4}, "ωB97M-V against r²SCAN+rVV10": {"on_each_member's_sign": {"agree": 3, "disagree": 0}, "on_each_pair's_order": {"agree": 3, "disagree": 0}, "mean_difference": 0.0533, "mean_absolute_difference_as_percent_of_the_mean_size": 4.5, "mean_absolute_difference_in_changes_between_members_as_percent_of_their_mean_size": 7.4}}}, {"quantity": "the fastest reaction's effective free-energy barrier G at 250 °C and 10 Pa, in eV, such that its rate for a site is (kT/h) exp(−G/kT)", "methods_and_checks": ["Each member is the first loss from one small, full layer, of a molecule from its better-held half (or of the nearest pairs, for a disulfide). A molecule's going back as it came is left out of the losses by heat. Which sorts were searched depends on what lies near those molecules, such as a proton of the face's, so a difference between members may be their packings' doing. A lower path, or another reaction altogether, may exist. Plane-wave PAW DFT on slabs in the DFT code. Learned potentials proposed the structures, r²SCAN+rVV10 converged them, and any other method is a single point on those. Energies have no zero-point terms. The fastest of the searched reactions is taken for each member, by transition-state theory at 250 °C and 10 Pa, so its sort can change along the series. No rate can exceed the gas's collisions with a site. A star marks what is bound to the surface, and an amorphous face is one small patch, whose sites may not be typical. A product can fall back until its by-product leaves, or until a further step uses it up, which is assumed to take a second. An H atom that splits off an arriving molecule on a metal is assumed not to return. This method's transition states missed our check against measurements: r²SCAN+rVV10 put 18 of 19, mostly of small molecules on silicon and metals, lower against the gas than experiments do, and was off by 0.38 eV on average (76% of their mean size, or 3.7 decades in a rate at 250 °C), and rev-vdW-DF2 by 0.30 eV (59%). A second check judged r²SCAN+rVV10's mean errors by pass marks that we fixed beforehand. Its measurements are mostly of small molecules, and its desorptions mostly of weakly bound ones, near 200 K. The 55 free-energy barriers to desorption from metals were 22% off, mostly too high, which passes, but is no better than guessing one value for all (rev-vdW-DF2 was 30% off, mostly too low, and misses). Without Au and Ag r²SCAN+rVV10's error is 32%, which would miss. The 31 on bare oxides and graphite were 18% off, which passes (rev-vdW-DF2 was 29% off, and misses). The 20 prefactors of desorption were 1.5 decades off, mostly too high, which only just passes, but is no better than guessing one value for all. The 16 free-energy barriers to a first reaction on metals were 26% off, mostly too low, which misses (rev-vdW-DF2 was 26% off, mostly too low, and misses). The 14 free-energy barriers to a layer's decomposition on metals were 51% off, mostly too high, which misses, and is no better than guessing one value for all (rev-vdW-DF2 was 50% off, and misses). The worst was four times too high, in a perfect layer that left its fragments no free site, and 3 more layers gave no value. The 10 chances that a precursor reacts at a collision were 4.2 decades off, too high in 8, which misses, and is no better than guessing one value for all (rev-vdW-DF2 was 4.0 decades off, too high in 8, and misses). About half of those references are our estimates from the dose that saturates a face, whereas the calculation is for its best site. The 12 chances that H₂ or CH₄ reacts at a collision with a metal were 1.6 decades off, too high in 12, which passes (rev-vdW-DF2 was 1.0 decades off, too high in 10, and passes). The 43 full layers' densities were 27% off, which misses. On metals the outcome was right for 42 of 43 molecules that react on heating, and 18 of 27 that leave whole, which misses. Another 5 of its slowest cases hadn't ended. No rate was checked for a precursor of Mo, Ru or Hf, on a native oxide, or for any precursor on a layer. These are calculated steps on ideal slabs, and no forecast of whether or where a film grows, even where the methods agree. A rule that we built on such steps called 22 of 50 published cases of selective deposition rightly (44%), where always saying “no selectivity” gets 25."], "members": [{"member": "AcOH [acetic acid]", "note": "C₂H₃O₂* + NH₃ → AcOH + NH₂*. In r²SCAN+rVV10 that rate is 10^-2.7 s⁻¹.", "r²SCAN+rVV10": 1.63, "rev-vdW-DF2": 1.61, "optB88-vdW": 1.6, "HSE06-D3(BJ)": 1.66, "ωB97M-V": 1.78}, {"member": "SiMe₂(NMe₂)₂ [bis(dimethylamino)dimethylsilane]", "note": "C₄H₁₂NSi* + NH₃ → C₄H₁₄N₂Si + H*. In r²SCAN+rVV10 that rate is 10^-11.7 s⁻¹.", "r²SCAN+rVV10": 2.57, "rev-vdW-DF2": 2.5, "optB88-vdW": 2.51, "HSE06-D3(BJ)": 2.62, "ωB97M-V": 2.61}, {"member": "SiMe₃(NMe₂) [(dimethylamino)trimethylsilane]", "note": "C₃H₉Si* + NH₃ → C₃H₁₁NSi + H*. In r²SCAN+rVV10 that rate is 10^-10.6 s⁻¹.", "r²SCAN+rVV10": 2.45, "rev-vdW-DF2": 2.4, "optB88-vdW": 2.38, "HSE06-D3(BJ)": 2.52, "ωB97M-V": 2.48}], "agreement": {"margin": 0.05, "all methods": {"on_each_member's_sign": {"agree": 3, "disagree": 0}, "on_each_pair's_order": {"agree": 3, "disagree": 0}}, "rev-vdW-DF2 against r²SCAN+rVV10": {"on_each_member's_sign": {"agree": 3, "disagree": 0}, "on_each_pair's_order": {"agree": 3, "disagree": 0}, "mean_difference": -0.0467, "mean_absolute_difference_as_percent_of_the_mean_size": 2.1, "mean_absolute_difference_in_changes_between_members_as_percent_of_their_mean_size": 5.3}, "optB88-vdW against r²SCAN+rVV10": {"on_each_member's_sign": {"agree": 3, "disagree": 0}, "on_each_pair's_order": {"agree": 3, "disagree": 0}, "mean_difference": -0.0533, "mean_absolute_difference_as_percent_of_the_mean_size": 2.4, "mean_absolute_difference_in_changes_between_members_as_percent_of_their_mean_size": 4.3}, "HSE06-D3(BJ) against r²SCAN+rVV10": {"on_each_member's_sign": {"agree": 3, "disagree": 0}, "on_each_pair's_order": {"agree": 3, "disagree": 0}, "mean_difference": 0.05, "mean_absolute_difference_as_percent_of_the_mean_size": 2.3, "mean_absolute_difference_in_changes_between_members_as_percent_of_their_mean_size": 4.3}, "ωB97M-V against r²SCAN+rVV10": {"on_each_member's_sign": {"agree": 3, "disagree": 0}, "on_each_pair's_order": {"agree": 3, "disagree": 0}, "mean_difference": 0.0733, "mean_absolute_difference_as_percent_of_the_mean_size": 3.3, "mean_absolute_difference_in_changes_between_members_as_percent_of_their_mean_size": 12.8}}}]}